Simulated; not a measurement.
{"formula": "CsErZnSe3", "space_group": "Cmcm", "property": "formation and cohesive energy", "units": {"formation energy": "eV per atom"}, "notes": ["The measured volume is a single paper's, mostly at room temperature, and other papers' can differ from it by 1 or 2%.", "These energies are for 0 K, without zero-point motion, and without spin–orbit coupling unless their method names it.", "The starting structure is a measured one from the Crystallography Open Database, with 12 atoms in the primitive cell.", "Our PAW files hold the 4f electrons of Er in the core, as those of a trivalent ion, so its 4f moments and levels are left out unless a method treats that shell by name.", "A method without structure_from relaxed the crystal itself. Its time sums all of its runs on this crystal, with any search of magnetic orders. A method with structure_from starts from that ground state, whose runs its time leaves out, and so does one with relaxed_again_from, which then relaxes the crystal by its own method. Runs on elements and free atoms, which many crystals share, are mostly left out too. Machines differ, so like runs' times can differ severalfold. K-points are counted before symmetry."], "calculated": {"the local density approximation": [{"method": "LDA", "program": "our DFT code", "notes": ["Its PAW files were made for PBE, and in tests two programs' LDA formation energies typically differed by 0.01 eV per atom, and by 0.02 in oxides."], "values": {"formation energy": -1.434}, "volume_above_measured_percent": -7.2, "vCPU_hours": 0.21, "longest_run": "Our DFT code, LDA relaxation (12 atoms, 48 k-points, 8 steps): 84 s on 4 vCPUs (Intel Xeon)"}], "GGAs": [{"method": "AM05", "program": "VASP 6.6.1", "values": {"formation energy": -1.397}, "volume_above_measured_percent": 0.5}, {"method": "BLYP", "program": "our DFT code", "values": {"formation energy": -1.47}, "volume_above_measured_percent": 12.4, "vCPU_hours": 0.26, "longest_run": "Our DFT code, BLYP relaxation (12 atoms, 48 k-points, 9 steps): 2.1 min on 4 vCPUs (Intel Xeon)"}, {"method": "PBE", "program": "VASP 6.6.1", "values": {"formation energy": -1.423}, "volume_above_measured_percent": 4.7}, {"method": "PBE", "program": "our DFT code", "values": {"formation energy": -1.425}, "volume_above_measured_percent": 4.6, "vCPU_hours": 0.2, "longest_run": "Our DFT code, PBE relaxation (12 atoms, 48 k-points, 6 steps): 73 s on 4 vCPUs (Intel Xeon)"}, {"method": "PBEsol", "program": "our DFT code", "values": {"formation energy": -1.418}, "volume_above_measured_percent": -2.5, "vCPU_hours": 0.22, "longest_run": "Our DFT code, PBEsol relaxation (12 atoms, 48 k-points, 7 steps): 82 s on 4 vCPUs (Intel Xeon)"}, {"method": "PBEsol", "program": "VASP 6.6.1", "values": {"formation energy": -1.415}, "volume_above_measured_percent": -2.4}, {"method": "revPBE", "program": "our DFT code", "values": {"formation energy": -1.389}, "volume_above_measured_percent": 9.9, "vCPU_hours": 0.22, "longest_run": "Our DFT code, revPBE relaxation (12 atoms, 48 k-points, 8 steps): 1.7 min on 4 vCPUs (Intel Xeon)"}, {"method": "RPBE", "program": "our DFT code", "values": {"formation energy": -1.38}, "volume_above_measured_percent": 11.5, "vCPU_hours": 0.25, "longest_run": "Our DFT code, RPBE relaxation (12 atoms, 48 k-points, 8 steps): 2.0 min on 4 vCPUs (Intel Xeon)"}], "GGAs with dispersion forces": [{"method": "BEEF-vdW", "program": "VASP 6.6.1", "values": {"formation energy": -1.438}, "volume_above_measured_percent": 6.4}, {"method": "optB86b-vdW", "program": "VASP 6.6.1", "values": {"formation energy": -1.457}, "volume_above_measured_percent": -1.2}, {"method": "optB88-vdW", "program": "VASP 6.6.1", "values": {"formation energy": -1.49}, "volume_above_measured_percent": 0.5}, {"method": "PBE+D3", "program": "our DFT code", "values": {"formation energy": -1.421}, "volume_above_measured_percent": -1.5, "vCPU_hours": 0.2, "longest_run": "Our DFT code, PBE+D3 relaxation (12 atoms, 48 k-points, 6 steps): 70 s on 4 vCPUs (Intel Xeon)"}, {"method": "rev-vdW-DF2", "program": "VASP 6.6.1", "values": {"formation energy": -1.444}, "volume_above_measured_percent": -0.8}, {"method": "revPBE+D3", "program": "our DFT code", "values": {"formation energy": -1.396}, "volume_above_measured_percent": -1.8, "vCPU_hours": 0.22, "longest_run": "Our DFT code, revPBE+D3 relaxation (12 atoms, 48 k-points, 7 steps): 98 s on 4 vCPUs (Intel Xeon)"}, {"method": "rVV10", "program": "VASP 6.6.1", "values": {"formation energy": -1.411}, "volume_above_measured_percent": 2.2}, {"method": "vdW-DF-cx", "program": "VASP 6.6.1", "values": {"formation energy": -1.442}, "volume_above_measured_percent": -2.2}, {"method": "vdW-DF2", "program": "VASP 6.6.1", "values": {"formation energy": -1.47}, "volume_above_measured_percent": 10.4}, {"method": "vdW-DF3-opt2", "program": "VASP 6.6.1", "values": {"formation energy": -1.443}, "volume_above_measured_percent": -1.6}], "meta-GGAs": [{"method": "LAK", "program": "VASP 6.6.1", "values": {"formation energy": -1.613}, "volume_above_measured_percent": 4.8}, {"method": "MS2", "program": "VASP 6.6.1", "values": {"formation energy": -1.477}, "volume_above_measured_percent": 0.7}, {"method": "revTPSS", "program": "VASP 6.6.1", "notes": ["In our tests this functional took one or more elements, which it isn't run on, to energies that seem too low by over 0.1 eV per atom. A compound could do the same."], "values": {"formation energy": -1.465}, "volume_above_measured_percent": 1.3}, {"method": "r²SCAN", "program": "our DFT code", "values": {}, "volume_above_measured_percent": 1.9, "vCPU_hours": 0.17, "longest_run": "Our DFT code, r²SCAN single point (12 atoms, 48 k-points, spin-polarised): 40 s on 4 vCPUs (Intel Xeon)"}, {"method": "r²SCAN", "program": "VASP 6.6.1", "values": {}, "volume_above_measured_percent": 2.0}, {"method": "r²SCAN+D3", "program": "our DFT code", "values": {"formation energy": -1.66}, "volume_above_measured_percent": -0.9, "vCPU_hours": 0.17, "longest_run": "Our DFT code, r²SCAN+D3 single point (12 atoms, 48 k-points, spin-polarised): 40 s on 4 vCPUs (Intel Xeon)"}, {"method": "r²SCAN+D4", "program": "our DFT code", "values": {}, "volume_above_measured_percent": 0.3, "vCPU_hours": 0.18, "longest_run": "Our DFT code, r²SCAN+D4 single point (12 atoms, 48 k-points, spin-polarised): 40 s on 4 vCPUs (Intel Xeon)"}, {"method": "r²SCAN+rVV10", "program": "our DFT code", "values": {}, "volume_above_measured_percent": -1.2, "vCPU_hours": 0.18, "longest_run": "Our DFT code, r²SCAN+rVV10 single point (12 atoms, 48 k-points, spin-polarised): 41 s on 4 vCPUs (Intel Xeon)"}, {"method": "SCAN", "program": "VASP 6.6.1", "values": {"formation energy": -1.595}, "volume_above_measured_percent": 0.8}], "hybrid functionals": [{"method": "B3LYP", "program": "our DFT code", "values": {}, "volume_above_measured_percent": 9.2, "vCPU_hours": 2.1, "longest_run": "Our DFT code, B3LYP relaxation (12 atoms, 20 k-points, 6 steps): 5.8 min on 16 vCPUs (AMD EPYC)"}, {"method": "HSE06", "program": "our DFT code", "values": {}, "volume_above_measured_percent": 3.2, "vCPU_hours": 2.0, "longest_run": "Our DFT code, HSE06 relaxation (12 atoms, 20 k-points, 5 steps): 5.0 min on 16 vCPUs (AMD EPYC)"}, {"method": "HSE06+D3", "program": "our DFT code", "values": {"formation energy": -1.645}, "volume_above_measured_percent": -4.8, "vCPU_hours": 5.2, "longest_run": "Our DFT code, HSE06+D3 relaxation (12 atoms, 20 k-points, 6 steps): 16 min on 16 vCPUs (AMD EPYC)"}, {"method": "HSEsol", "program": "our DFT code", "values": {}, "volume_above_measured_percent": -1.6, "vCPU_hours": 2.6, "longest_run": "Our DFT code, HSEsol relaxation (12 atoms, 20 k-points, 6 steps): 6.2 min on 16 vCPUs (Intel Xeon)"}, {"method": "PBE0", "program": "our DFT code", "values": {}, "volume_above_measured_percent": 3.0, "vCPU_hours": 2.1, "longest_run": "Our DFT code, PBE0 relaxation (12 atoms, 20 k-points, 5 steps): 4.5 min on 16 vCPUs (AMD EPYC)"}, {"method": "r²SCAN0", "program": "our DFT code", "values": {}, "volume_above_measured_percent": 1.7, "vCPU_hours": 1.9, "longest_run": "Our DFT code, r²SCAN0 relaxation (12 atoms, 20 k-points, 4 steps): 3.8 min on 16 vCPUs (AMD EPYC)"}, {"method": "r²SCANh", "program": "our DFT code", "values": {}, "volume_above_measured_percent": 1.8, "vCPU_hours": 1.8, "longest_run": "Our DFT code, r²SCANh relaxation (12 atoms, 20 k-points, 4 steps): 4.0 min on 16 vCPUs (AMD EPYC)"}]}, "without_a_value": [{"methods": ["HSE06 in VASP"], "why": "Our set-up doesn't run it."}, {"methods": ["r²SCAN in ABINIT"], "why": "Our set-up doesn't run it."}, {"methods": ["r²SCAN-L in VASP"], "why": "Our set-up doesn't run it."}, {"methods": ["OFR2 in VASP"], "why": "Our set-up doesn't run it."}], "notes_on_the_results": {"notes_on_several_methods": [{"methods": ["r²SCAN", "r²SCAN+D4", "r²SCAN+rVV10"]}]}}